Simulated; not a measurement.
{"formula": "KLi2SbCl6", "space_group": "R-3", "property": "band gap", "method": {"name": "HSE06, without phonons or spin–orbit coupling, but for the values that name the coupling", "program": "dft"}, "notes": ["HSE06's band edges were sought on its k-mesh, at points where the ground state's bands lie at or near their edges, and where its own levels pointed to a narrower gap. So a place that symmetry doesn't fix is usually taken from those bands, and is only rough.", "The change that spin–orbit coupling makes to the gap is from HSE06 made self-consistent with it.", "Coordinates of k are in the reciprocal axes of the conventional cell."], "structure": {"cell": {"a": 6.508, "c": 22.186}, "sites": [["K", "3a", 0, 0, 0], ["Li", "6c", 0, 0, 0.1718], ["Sb", "3b", 0, 0, 0.5], ["Cl", "18f", -0.0007, 0.3425, 0.565]], "relaxed_in": "r²SCAN+rVV10", "starting_structure": "a calculated one from the Alexandria database"}, "values": {"band_gap_eV": 4.17, "gap_type": "indirect, but nearly direct", "valence_top_at": "near k = (0.2, −0.03, 1.33)", "conduction_bottom_at": "zone-boundary point k = (0, 0, 1.5)", "least_direct_gap_eV": 4.2, "least_direct_gap_at": "zone-boundary point k = (0, 0, 1.5)", "band_gap_with_spin_orbit_eV": 4.04, "least_direct_gap_with_spin_orbit_eV": 4.06}, "ground_state": {"method": "r²SCAN+rVV10", "program": "dft", "energy_above_hull_meV_per_atom": 41, "band_gap_eV": 3.62, "band_gap_with_spin_orbit_eV": 3.48, "magnetic_order": "none"}, "notes_on_the_results": {"notes": ["At their nearest, the two edges' k-points lie 0.21 Å⁻¹ apart."], "on_the_method": {"known_error": "In our tests on ten ionic halides to which it gave 4 to 6 eV, HSE06 was 1.1 to 2.6 eV narrower than the measured band gap."}}, "run_times": {"this_property": ["HSE06 single point with band energies, 2 runs (10 atoms): 18 s (16 k-points, bands at 2 k-points) and 22 s (25 k-points, bands at 5 k-points) on 16 vCPUs (Intel Xeon).", "HSE06+SOC single point with band energies (10 atoms, 16 k-points, bands at 2 k-points): 38 s on 16 vCPUs (AMD EPYC).", "Together these used 21 vCPU-minutes."]}}